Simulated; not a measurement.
{"formula": "Cs3SbO4", "space_group": "Pnma", "property": "spin–orbit splittings at the band edges", "method": {"name": "r²SCAN with spin–orbit coupling", "program": "dft", "known_error": "In our tests on 11 semiconductors with no atom heavier than tellurium, r²SCAN's split-off energies were typically 5% under the measured ones (in Carrier and Wei, arXiv:cond-mat/0403409), while its gaps are usually too narrow, and its spin splittings have had only one test against measurement (Sakano et al., arXiv:1205.3005)."}, "notes": ["The bands, and so the gap, were made self-consistent with spin–orbit coupling, with no atom moved.", "The crystal has an inversion, which with time reversal keeps every level twofold, so no band's spins are split.", "The remaining notes are on the crystal's structure and ground state.", "The gap in r²SCAN+rVV10 is typically 20 to 30% too narrow, by our tests."], "structure": {"cell": {"a": 12.77, "b": 9.143, "c": 6.795}, "sites": [["Cs", "4c", 0.0759, 0.25, 0.1497], ["Cs", "8d", 0.1468, 0.0057, 0.7], ["Sb", "4c", 0.3883, 0.25, 0.7735], ["O", "4c", 0.0054, 0.25, 0.5562], ["O", "4c", 0.2663, 0.25, 0.9309], ["O", "8d", 0.1102, 0.5798, 0.1173]], "relaxed_in": "r²SCAN+rVV10", "starting_structure": "a calculated one from the Materials Project"}, "values": {"r²SCAN_gap_without_the_coupling_eV": 3.64, "r²SCAN_gap_with_the_coupling_eV": 3.64, "valence_top_at": "Γ", "conduction_bottom_at": "Γ", "valence_spin_splitting_meV": 0, "valence_spin_splitting_coefficient_α_eV_Å": 0, "conduction_spin_splitting_meV": 0, "conduction_spin_splitting_coefficient_α_eV_Å": 0}, "ground_state": {"method": "r²SCAN+rVV10", "program": "dft", "energy_above_hull_meV_per_atom": 0, "magnetic_order": "none"}, "notes_on_the_results": {"notes": ["Without the coupling, neither edge is a threefold level that lies clear of the other bands, so no split-off energy is given."]}, "run_times": {"this_property": ["r²SCAN single point (32 atoms, 12 k-points): 26 s on 4 vCPUs (AMD EPYC).", "r²SCAN single point (32 atoms, 48 k-points): 12 s on 16 vCPUs (AMD EPYC).", "r²SCAN single point with band energies (32 atoms, 12 k-points, bands at 44 k-points): 26 s on 16 vCPUs (AMD EPYC).", "r²SCAN single point with band energies (32 atoms, 12 k-points, bands at 4 k-points): 21 s on 4 vCPUs (AMD EPYC).", "r²SCAN+SOC single point with band energies (32 atoms, 12 k-points, with a search for the band edges over many further k-points): 27 s on 16 vCPUs (AMD EPYC).", "Together these used 20 vCPU-minutes."]}}